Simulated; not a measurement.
{"formula": "Ta3Te4", "space_group": "C2/m", "property": "band gap", "method": {"name": "HSE06, without phonons or spin–orbit coupling", "program": "dft", "known_error": "In our tests HSE06 left no gap in two magnets that are measured to have one of about 1 eV or more."}, "notes": ["The calculation keeps the crystal's symmetry, so it could miss a gap that needs orbitals or charges to order, or atoms to pair.", "Spin–orbit coupling, which is left out, can open a gap in a partly filled 4d or 5d shell.", "An atomic sphere holds only a third to three quarters of a 4d or 5d ion's spin.", "The remaining notes are on the crystal's structure and ground state.", "The magnetic orders were compared without spin–orbit coupling, which is strong on Ta, and can change which is lowest."], "caution": "The crystal's structure or ground state is in some doubt; see the notes after the results.", "structure": {"cell": {"a": 15.066, "b": 3.621, "c": 6.814, "beta": 114.56}, "sites": [["Ta", "2a", 0, 0, 0], ["Ta", "4i", 0.2551, 0, 0.3374], ["Te", "4i", 0.0987, 0, 0.4463], ["Te", "4i", 0.3598, 0, 0.026]], "relaxed_in": "r²SCAN", "starting_structure": "a guess, made by putting other elements into a known structure and scaling its cell"}, "values": {"band_gap_eV": 0.0, "sizes_of_the_largest_moments_within_atomic_spheres_μB": {"Ta": 0.81}}, "ground_state": {"method": "r²SCAN", "program": "dft", "energy_above_hull_meV_per_atom": 140, "band_gap_eV": 0.0, "band_gap_with_spin_orbit_eV": 0.0, "magnetic_order": "antiferromagnetic"}, "notes_on_the_results": {"notes": ["The remaining notes are on the crystal's structure and ground state.", "Another structure of this formula, one built by analogy with a form of Nb₃Te₄, in space group P6_3/m, lies 78 meV per atom below the crystal.", "Only some starts reach its moments, and DFT often gives such a metal moments that the real one lacks, so this one's may not be real."]}, "run_times": {"this_property": ["HSE06 single point with band energies, 2 runs (14 atoms, 48 k-points, bands at 14 k-points, spin-polarised): 11 to 19 min each on 32 vCPUs (AMD EPYC).", "PBEsol+U single point, 6 runs (14 atoms, 8 k-points, spin-polarised): 8 to 15 s each on 4 vCPUs (AMD EPYC), summing to 67 s.", "PBEsol+U search for the lowest filling of the orbitals (14 atoms, 8 k-points, spin-polarised, light settings): 89 s on 4 vCPUs (AMD EPYC).", "Together these used 16 vCPU-hours."]}}